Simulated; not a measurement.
{"defect": "In in place of Al", "place": "0.3 Å into the amorphous Al₂O₃ from interface 2, amorphous InGaZn₄O₇ over amorphous Al₂O₃", "stack": "amorphous Al₂O₃ on amorphous InGaZn₄O₇", "series": ["In on the Al site of amorphous Al₂O₃ in a stack of amorphous Al₂O₃ on amorphous InGaZn₄O₇, by its depth at interface 2, amorphous InGaZn₄O₇ over amorphous Al₂O₃"], "model": "The clean cell has 273 atoms and is 11.0 × 11.0 Å in the plane. It repeats 14 Å of amorphous InGaZn₄O₇ and 11 Å of amorphous Al₂O₃, with no vacuum. The periodic stack has 14 Å of amorphous InGaZn₄O₇ and 11 Å of amorphous Al₂O₃, with two abrupt interfaces and no hydrogen. Both glasses were melted and quenched together, with walls to keep their cations from mixing, on the learned potential NEP89, and then annealed on the learned potential PET-MAD, while a restraint kept the layers from polarising along the normal. This one was chosen from 10 that r²SCAN relaxed, by their energies, gaps, built-in fields and odd coordinations. r²SCAN aged it by keeping whichever of 490 local disturbances lowered it, and relaxed its atoms and its period at a fixed area. The disorder of so small a cell leaves a built-in field of about 0.6 V/nm in the amorphous Al₂O₃, in r²SCAN. It is one model of many possible local structures.", "method": "Plane-wave PAW DFT in our DFT code, with waves that fade out about a cutoff of 510 eV and end at 561, the one k-point (¼, ¼, ¼) and 0.01 eV of Gaussian smearing. The meta-GGA r²SCAN and the screened hybrid HSE06 each relaxed all the atoms, at a fixed lattice. The learned potential PET-MAD, which knows no charge, relaxed 44 starts near this site and proposed 12 forms. Rough neutral single points, and then the relaxed states' orbitals, suggested which charges could be stable with the Fermi level between about -0.2 and 4.1 eV on HSE06's scale below. No charge past ±4 was tried, nor past ±2 in a cell that differs from the clean one only by an O atom or an added H. r²SCAN relaxed the likeliest forms, and some that were built by rule, with the charge 0 or −1. In each charge that it held, it also relaxed any new form among the lowest two that another learned potential found from those forms and 32 or more distortions. That search had two rounds, whose starts and forms are counted together, repeats included. The second had more and other distortions, and handed up to twice as many forms to r²SCAN. HSE06 relaxed the lowest of them and further starts, with the charge 0 or −1. Each charge's lowest state was then solved again, in every functional, with a free spin and a search for lower electronic states. A charge counts only if it stays at the defect. Its periodic images are removed by this study's own solution of Komsa and Pasquarello's model, with a Gaussian charge and a fitted dipole between layers of calculated permittivity, lined up at the far atoms. As a check, HSE06 relaxed each state again in a cell of twice the area, without that search. A layer's band edges are calculated apart, in the same functional on a k-mesh, and lined up by the potential at its inner atoms. They are the bulk material's, and lack a thin layer's confinement, though a monolayer's are those of the lone sheet. A crystal's have r²SCAN's shift from spin–orbit coupling, which nothing else has, and a glass's lie in the tails of its bands. No energy has vibrations or temperature.", "known_errors": "Against 10 measured levels of dangling bonds at Si and SiC under SiO₂, HSE06 was 0.58 eV off on average (28% of the gap). That failed our check, as it did no better between like cases than predicting no change. On Si its +1/0 levels were on average 0.31 eV too low (28%), and its 0/−1 levels 0.13 eV too high (12%). On SiC those of a C adatom over a second-layer C, which may not be the measured centre, were 2.01 eV too high (62%). Against 46 measured levels of main-group defects in bulk crystals, placed in the middle of such stacks' channels, HSE06 gave a value for 43, and was 0.13 eV off on average (7% of the gap). That missed our marks, but beat predicting no change between like cases. Against 24 measured levels of transition metals placed likewise, HSE06 was 0.18 eV off on average (13% of the gap). That passed our check. Against 9 measured levels in insulators, which are less surely assigned, HSE06 gave a value for 7, and was 0.54 eV off on average (8% of the insulator's calculated gap), mostly too low. That missed our marks, but beat predicting no change between like cases. Against 36 measured valence offsets at insulators, HSE06 was 0.73 eV off on average (36% of their size), mostly too low. That missed our marks, but beat predicting no change between like cases. HSE06's isotropic hyperfine couplings were a median of 22% from 9 measured ones. That missed our marks, but beat predicting no change between like cases. A 4×4 k-mesh moved r²SCAN's formation energies of seven defects by up to 0.03 eV (about 1%) in a stack on Si that is 12 Å wide, and a Si vacancy's by 0.18 eV (about 5%) in one of 11 Å. The search for forms had one round unless the method says two, and it can miss a lower one, above all in a glass. After one round, a harder search put some charge over 0.1 eV lower in r²SCAN in 18 of 70 random defects, by 0.55 eV on average (19% of those formation energies) and up to 1.3. After two, a third round did so in 8 of 50 others, by 0.47 eV on average (23% of those formation energies) and up to 1.0. A state with fewer than two unpaired electrons had our DFT code's light search for lower electronic states, and its standard one lowered none of 180 such states. In 139 defects, VASP's r²SCAN levels on the same structures differed by 0.02 eV on average (0.8% of the first layer's HSE06 gap).", "notes": ["None of the other charges that were tried gave HSE06 a deep level in that range. This cell can't show a shallow level.", "The defect may have further levels in its own layer's wider gap, since a charge whose orbital lies in the bands of amorphous InGaZn₄O₇ can't be kept on it here."], "conventions": "Edges, levels and orbitals count from each functional's own valence edge of amorphous InGaZn₄O₇, where that layer comes nearest to the defect. A formation energy has the Fermi level there, and exchanges atoms with tetragonal In and fcc Al. A solid element has its r²SCAN structure, a dense k-mesh, and no spin unless it's Cr, Mn, Fe, Co or Ni. A hybrid's energy for a metal is a doubtful zero, as the program often warned there of an unstable state, and its search lowered Co and Ni by 0.1 to 0.3 eV an atom. Atoms keep their numbers in the clean stack. The near atoms' places count from the defect's centre, with z across the layers. Each is at its periodic image nearest that, so a bond may cross the cell's edge. An IAO charge is an atom's charge in our DFT code's intrinsic atomic orbitals.", "the_site_in_the_clean_stack_in_HSE06": {"atoms": [{"atom": "Al175", "bonds_angstrom": ["O 1.712", "O 1.768", "O 1.773", "O 1.773"], "bond_angles_degrees": [99.4, 104.6, 105.5, 110.0, 111.0, 126.0], "iao_charge": 1.27}]}, "band_edges_eV": {"HSE06": {"amorphous InGaZn₄O₇": {"valence": 0.0, "conduction": 2.47}, "amorphous Al₂O₃": {"valence": -0.08, "conduction": 5.35}}, "HISS": {"amorphous InGaZn₄O₇": {"valence": 0.0, "conduction": 3.4}, "amorphous Al₂O₃": {"valence": -0.18, "conduction": 6.33}}, "TASK": {"amorphous InGaZn₄O₇": {"valence": 0.0, "conduction": 2.25}, "amorphous Al₂O₃": {"valence": -0.27, "conduction": 5.84}}, "r²SCAN": {"amorphous InGaZn₄O₇": {"valence": 0.0, "conduction": 1.32}, "amorphous Al₂O₃": {"valence": -0.12, "conduction": 4.25}}}, "lowest held charges as the Fermi level rises through the gap of amorphous InGaZn₄O₇": {"HSE06": ["0"], "HISS": ["0"], "TASK": ["0"], "r²SCAN": ["0"]}, "charge_states": [{"charge": "0", "formation_energy_eV": {"HSE06": 4.6, "HISS": 4.75, "r²SCAN": 4.45}, "in_HSE06": {"net_spin_moment_mu_B": 0, "atoms": [{"atom": "In274", "bonds_angstrom": {"O242": 2.015, "O68": 2.033, "O212": 2.113, "O214": 2.201, "O130": 2.224, "O113": 2.347}, "iao_charge": 1.2}, {"atom": "Zn60", "bonds_angstrom": {"O93": 1.947, "O110": 1.952, "O79": 1.98, "O253": 2.226}, "bond_angles_degrees": [80.7, 83.0, 110.4, 111.1, 124.3, 125.2], "iao_charge": 1.47, "iao_charge_in_the_clean_stack": 1.47}, {"atom": "O80", "bonds_angstrom": {"Ga7": 1.856, "Zn37": 1.93, "Zn66": 1.963}, "bond_angles_degrees": [112.5, 114.2, 132.9], "iao_charge": -1.16, "iao_charge_in_the_clean_stack": -1.16}, {"atom": "Al191", "bonds_angstrom": {"O272": 1.8, "O68": 1.847, "O267": 1.847, "O126": 1.888, "O238": 1.967}, "iao_charge": 1.26, "iao_charge_in_the_clean_stack": 1.25}, {"atom": "O214", "bonds_angstrom": {"Al193": 1.778, "Al145": 1.839, "In274": 2.201}, "bond_angles_degrees": [99.9, 116.2, 127.6], "iao_charge": -0.88, "iao_charge_in_the_clean_stack": -0.89}], "new_bonds_angstrom": {"Zn29–O242": 2.17, "O68–In274": 2.03, "O113–In274": 2.35, "O130–Al145": 2.05, "O130–In274": 2.22, "Al170–O198": 2.11, "O212–In274": 2.11, "O214–In274": 2.2, "O242–In274": 2.02}, "broken_bonds_angstrom": {"Zn60–O80": 2.63, "Al191–O214": 2.58}, "largest_move_of_a_host_atom_angstrom": {"within 5 Å": 0.87, "beyond": 0.21}, "included_correction_for_periodic_images_eV": 0.0, "near_atoms_angstrom": {"In274": [0.0, 0.0, 0.0], "O242": [-1.54, 1.29, -0.02], "O68": [1.39, -1.48, -0.13], "O212": [0.24, 0.26, 2.08], "O214": [-0.06, -0.2, -2.19], "O130": [-1.79, -1.28, -0.34], "O113": [1.38, 1.88, 0.22], "Zn58": [-0.43, 2.85, 0.31], "Al145": [-1.6, -1.2, -2.37], "Zn29": [-3.16, -0.09, 0.42], "Al191": [1.37, -2.31, -1.78], "Ga1": [2.93, -1.19, 0.85], "O126": [-0.43, -2.85, -1.77], "Al170": [-2.52, 1.79, -1.49], "Ga7": [-0.73, -0.65, 3.35], "Al187": [-1.71, -3.07, -0.31], "Al152": [2.14, 2.51, -1.29], "Al193": [0.19, 1.08, -3.4], "O238": [3.02, -1.33, -2.24], "O80": [-2.1, -1.89, 3.2], "O267": [2.02, -3.89, -1.09], "O272": [1.52, -2.68, -3.53], "Zn37": [-1.45, -3.68, 2.92], "Zn66": [-4.05, -1.71, 3.08], "Zn60": [-2.88, -2.31, 5.68], "O93": [-1.4, -1.38, 6.53], "O110": [-4.53, -1.44, 5.09], "O79": [-2.9, -4.23, 5.19], "O253": [-3.09, -3.11, 7.74]}}, "change of HSE06's formation energy in a cell of twice the area, eV": -0.01}], "to_add_to_HSE06's_formation_energies_eV": {"with Al from amorphous Al₂O₃ that is in equilibrium with the element O": -7.49}, "charges_tried_and_not_held": {"HSE06": {"−1": "an electron lay in the stack's own empty states, wholly or in part"}, "r²SCAN": {"−1": "an electron lay in the stack's own empty states, wholly or in part"}}, "agreement_of_the_functionals": {"formation_energies_of_one_sign": "1 of 1"}, "run_times": ["r²SCAN relaxation in our DFT code, 9 runs (273 atoms): 41 to 607 s each on 16 vCPUs (AMD EPYC, Intel Xeon).", "search of the defect's forms with the learned potential PET-MAD, 2 runs (273 atoms): 297 to 341 s each on 16 vCPUs (AMD EPYC, Intel Xeon).", "r²SCAN single point with a search for lower states in our DFT code, 2 runs (273 atoms): 156 to 176 s each on 16 vCPUs (AMD EPYC).", "r²SCAN rough single points on the proposed forms in our DFT code, 4 runs (273 atoms): 69 to 625 s each on 16 vCPUs (AMD EPYC, Intel Xeon).", "relaxations with a learned potential, and not DFT, 2 runs (273 atoms): 7 to 9 s each on one shared H100.", "HSE06 relaxation in our DFT code, 2 runs (273 atoms): 400 to 608 s each on 16 vCPUs (AMD EPYC).", "HSE06 single point with a search for lower states in our DFT code, 2 runs (273 atoms): 607 to 625 s each on 32 vCPUs (AMD EPYC).", "HSE06 relaxation in our DFT code (273 atoms): 805 s on 32 vCPUs (AMD EPYC 9755).", "HISS single point with a search for lower states in our DFT code, 2 runs (273 atoms): 625 to 1,925 s each on 32 vCPUs (AMD EPYC, Intel Xeon).", "TASK single point with a search for lower states in our DFT code, 2 runs (273 atoms): 135 to 170 s each on 16 vCPUs (AMD EPYC).", "HSE06 relaxation in our DFT code (546 atoms): 30 s on one H200.", "HSE06 relaxation in our DFT code (546 atoms): 54 s on one H100."]}